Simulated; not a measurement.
{"formula": "Sr4Ti5Si4O22", "space_group": "C2/m", "property": "dielectric response", "method": {"name": "r²SCAN perturbation theory, at 0 K", "program": "dft", "known_error": "In our tests against measurements, in r²SCAN, electronic permittivities under 5, in transition metals' compounds, were typically 10% off (4 crystals), and static ones from 20 to 40 were 16% off (20, mostly measured at room temperature)."}, "notes": ["The indices and the reflectance, at normal incidence, hold well below the gap and above the vibrations, and the polarisability is by Clausius and Mossotti's relation. A single permittivity is a mean over directions, and the single index and the reflectance follow from the mean electronic permittivity. The principal indices are listed lowest first, and the birefringence is their spread.", "Tensors have x along a and y in the plane of a and b, and a Born tensor is that of the atom at its site's listed position, with a row for each direction of the field. An element's sites are numbered in the structure's order.", "The listed frequencies are harmonic, at Γ and transverse, with each degenerate set given once. Stability away from Γ wasn't calculated.", "The remaining notes are on the crystal's structure and ground state.", "The gap in r²SCAN is typically 20 to 30% too narrow, by our tests."], "values": {"static_permittivity": 20.7, "electronic_permittivity": 3.99, "ionic_permittivity": 16.7, "refractive_index": 2.0, "principal_refractive_indices": [1.913, 1.971, 2.105], "birefringence": 0.192, "reflectance_below_the_gap": 0.111, "electronic_polarisability_Å3_per_formula_unit": 50.8, "static_permittivity_tensor": [[12.6, 0, 0.4], [0, 35.5, 0], [0.4, 0, 14.1]], "electronic_permittivity_tensor": [[3.85, 0, -0.08], [0, 4.43, 0], [-0.08, 0, 3.69]], "born_charges_e": [{"site": "Sr1", "mean": 2.62, "tensor": [[2.76, 0, 0.11], [0, 2.26, 0], [-0.07, 0, 2.84]]}, {"site": "Sr2", "mean": 2.55, "tensor": [[2.42, 0, -0.08], [0, 2.38, 0], [0.08, 0, 2.86]]}, {"site": "Ti1", "mean": 5.62, "tensor": [[5.05, 0, -0.52], [0, 5.85, 0], [-0.75, 0, 5.96]]}, {"site": "Ti2", "mean": 5.27, "tensor": [[4.38, 0, -0.2], [0, 6.9, 0], [-0.03, 0, 4.53]]}, {"site": "Ti3", "mean": 5.03, "tensor": [[5.36, 0, 0.01], [0, 7.05, 0], [-0.01, 0, 2.69]]}, {"site": "Si1", "mean": 3.98, "tensor": [[3.93, 0, -0.27], [0, 3.44, 0], [-0.53, 0, 4.58]]}, {"site": "Si2", "mean": 3.65, "tensor": [[3.53, 0, 0.15], [0, 4.0, 0], [0.41, 0, 3.4]]}, {"site": "O1", "mean": -2.41, "tensor": [[-2.52, 0, 1.59], [0, -1.39, 0], [1.71, 0, -3.31]]}, {"site": "O2", "mean": -2.94, "tensor": [[-4.84, 0, 0.03], [0, -3.16, 0], [0.01, 0, -0.81]]}, {"site": "O3", "mean": -2.22, "tensor": [[-2.82, 0, -1.15], [0, -1.53, 0], [-1.13, 0, -2.31]]}, {"site": "O4", "mean": -1.93, "tensor": [[-1.86, 0, 0.33], [0, -1.5, 0], [0.28, 0, -2.43]]}, {"site": "O5", "mean": -2.45, "tensor": [[-2.75, 0, 0.05], [0, -3.54, 0], [0.02, 0, -1.06]]}, {"site": "O6", "mean": -2.2, "tensor": [[-1.46, -0.03, 0.16], [0.01, -2.0, 0.52], [0.11, 0.54, -3.16]]}, {"site": "O7", "mean": -2.3, "tensor": [[-2.04, -0.86, -0.29], [-0.99, -3.09, -0.34], [-0.29, -0.27, -1.79]]}, {"site": "O8", "mean": -2.48, "tensor": [[-1.56, -0.26, -0.02], [-0.39, -3.83, 0], [-0.01, 0.01, -2.04]]}], "infrared_active_frequencies_cm-1": [96, 105, 110, 114, 129, 138, 142, 146, 147, 182, 189, 195, 215, 224, 228, 237, 260, 272, 284, 292, 294, 308, 319, 321, 344, 352, 357, 373, 377, 398, 411, 459, 468, 496, 502, 504, 545, 552, 556, 636, 645, 651, 667, 718, 775, 792, 887, 917, 934, 1061, 1107], "permittivity_that_each_adds": [1.14, 0.14, 0.1, 0.03, 0.24, 0.33, 0.74, 0.25, 0.0, 1.32, 0.11, 0.11, 1.13, 0.77, 0.45, 4.08, 0.01, 0.61, 0.09, 0.57, 0.27, 0.01, 0.1, 0.51, 0.55, 0.69, 0.31, 0.0, 0.02, 0.24, 0.0, 0.08, 0.0, 0.33, 0.0, 0.07, 0.01, 0.44, 0.04, 0.02, 0.08, 0.05, 0.01, 0.03, 0.16, 0.13, 0.16, 0.06, 0.03, 0.05, 0.06], "other_optical_frequencies_cm-1": [77, 89, 97, 108, 136, 138, 146, 146, 153, 160, 168, 185, 191, 221, 226, 244, 245, 262, 268, 272, 306, 308, 336, 347, 367, 394, 406, 438, 439, 447, 470, 476, 486, 498, 505, 510, 531, 548, 570, 604, 619, 659, 664, 784, 809, 824, 874, 950, 1017, 1068, 1087], "highest_polar_longitudinal_frequency_cm-1": 1147}, "structure": {"cell": {"a": 13.962, "b": 5.631, "c": 11.887, "beta": 114.35}, "sites": [["Sr", "4i", 0.265, 0, 0.233], ["Sr", "4i", 0.4538, 0, 0.7604], ["Ti", "2a", 0, 0, 0], ["Ti", "4h", 0, 0.2574, 0.5], ["Ti", "4i", 0.2265, 0, 0.4995], ["Si", "4i", 0.0943, 0, 0.7701], ["Si", "4i", 0.3427, 0, 0.9534], ["O", "4i", 0.0302, 0, 0.8563], ["O", "4i", 0.0951, 0, 0.5004], ["O", "4i", 0.2215, 0, 0.8449], ["O", "4i", 0.3534, 0, 0.0905], ["O", "4i", 0.4075, 0, 0.5006], ["O", "8j", 0.0635, 0.2348, 0.6819], ["O", "8j", 0.1055, 0.2604, 0.0814], ["O", "8j", 0.2083, 0.2499, 0.3819]], "relaxed_in": "r²SCAN", "starting_structure": "a measured one from the Crystallography Open Database"}, "ground_state": {"method": "r²SCAN", "program": "dft", "energy_above_hull_meV_per_atom": 0, "magnetic_order": "none"}, "notes_on_the_results": {"notes": ["Of the 16.7 that the ions add to the mean permittivity, 4.08 comes from the vibration at 237 cm⁻¹ (kinetic energy 82% O and 14% Ti). The lowest vibration that adds 0.1 or more is at 96 cm⁻¹ (36% O, 31% Sr, 22% Ti and 11% Si), and adds 1.14. The polar vibrations' mean frequency, weighted by what each adds and taken over inverse squares, is 195 cm⁻¹.", "The lowest optical vibration's kinetic energy is 83% Sr and 14% O, and the highest one's 69% O and 30% Si.", "The structure's symmetry forbids piezoelectricity."]}, "run_times": {"this_property": ["r²SCAN DFPT Γ-point phonons, permittivity and Born charges with their ground state (35 atoms, 50 k-points, further k-points of its own for the field's response): 3.1 min on 16 vCPUs (AMD EPYC)."]}}